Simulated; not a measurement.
{"formula": "CsReH2Cl8", "space_group": "P-1", "property": "relaxed structure and formation energy", "method": {"name": "r²SCAN+rVV10", "program": "dft"}, "notes": ["The values with spin–orbit coupling rest on a further run, with no atom moved and the spins started along c. All the others leave it out.", "The hull is built from a list of measured and predicted phases of these elements, in the same method. Most of those were relaxed by a learned potential and then loosely by DFT, which in a few left the potential's cell as it was.", "In our tests the cohesive energies of 22 transition metals missed by 0.4 eV per atom on average, and a compound carries its elements' errors in proportion.", "A label such as Cl1 counts that element's sites, in the structure's order.", "The formation energy is relative to bcc Cs, hcp Re, H₂ molecules and Cl₂ molecules.", "Our list of phases has no other structure of this formula, so none was compared.", "Its gap is called direct or indirect in the zone of the magnetic cell, which is twice as large as the crystal's primitive cell and folds its bands.", "Without a U, the gap in r²SCAN+rVV10 of a compound with moments on an open d shell can be several times too narrow.", "The magnetic orders were compared without spin–orbit coupling, which is strong on Re, and can change which is lowest.", "r²SCAN+rVV10 can choose the wrong magnetic order, or give one to a crystal that really has none."], "caution": "Some of these results are doubtful; see the notes after them.", "structure": {"cell": {"a": 6.333, "b": 6.121, "c": 8.782, "alpha": 91.26, "beta": 60.44, "gamma": 81.6}, "sites": [["Cs", "1a", 0, 0, 0], ["Re", "1b", 0, 0, 0.5], ["H", "2i", 0.5359, 0.6173, 0.2811], ["Cl", "2i", 0.0044, 0.3053, 0.6543], ["Cl", "2i", 0.3025, 0.1046, 0.2431], ["Cl", "2i", 0.304, 0.7867, 0.5431], ["Cl", "2i", 0.3346, 0.4475, 0.8882]], "relaxed_in": "r²SCAN+rVV10", "before_relaxation": {"source": "a calculated one from the Alexandria database", "space_group": "P-1", "cell": {"a": 6.611, "b": 6.62, "c": 9.541, "alpha": 76.1, "beta": 73.73, "gamma": 73.6}, "sites": [["Cs", "1a", 0, 0, 0], ["Re", "1b", 0, 0, 0.5], ["H", "2i", 0.4684, 0.722, 0.2612], ["Cl", "2i", 0.0776, 0.228, 0.6183], ["Cl", "2i", 0.1128, 0.2114, 0.2716], ["Cl", "2i", 0.3528, 0.79, 0.4839], ["Cl", "2i", 0.4583, 0.3066, 0.8779]]}}, "values": {"formation_energy_eV_per_atom": -1.084, "energy_above_hull_meV_per_atom": 7, "cohesive_energy_eV_per_atom": 3.08, "band_gap_eV": 0.28, "gap_is_direct": false, "least_direct_gap_eV": 0.29, "density_g_per_cm3": 3.45, "volume_Å3_per_atom": 24.27, "magnetic_order": "antiferromagnetic", "kind_of_order_is_decided_in_this_method": true, "net_moment_μB_per_formula_unit": 0.0, "formation_energy_with_spin_orbit_eV_per_atom": -1.082, "band_gap_with_spin_orbit_eV": 0.29, "dimensions_of_bonding": 3, "is_polar": false, "nearest_neighbours_Å": {"H–Cl": 1.31, "Re–Cl": 2.3, "Cs–Cl": 3.55}, "neighbours": {"Cs": "12 Cl at 3.55 to 3.78 Å [CsCl₁₂ cuboctahedron]", "Re": "6 Cl (2 at 2.30, 2 at 2.31 and 2 at 2.36 Å) [ReCl₆ octahedron]", "H": "1 Cl at 1.31 Å, facing 1 Cl at 2.15 Å (Cl–H···Cl 168°)", "Cl1": "1 Re at 2.30 Å and 1 Cs at 3.59 Å", "Cl2": "1 Re at 2.31 Å and 2 Cs at 3.60 and 3.78 Å", "Cl3": "1 H at 2.15 Å (bonded to another atom), 1 Re at 2.36 Å and 1 Cs at 3.59 Å", "Cl4": "1 H at 1.31 Å and 2 Cs at 3.55 and 3.57 Å (Cs–Cl–Cs 119°)"}, "lowest_mixture_of_other_formulas": [{"formula": "Cs2ReCl6", "space_group": "Fm-3m", "share_of_atoms": 0.375, "formation_energy_eV_per_atom": -1.718, "structure_is_from": "the Materials Project"}, {"formula": "HCl", "space_group": "Cmc2_1", "share_of_atoms": 0.333, "formation_energy_eV_per_atom": -0.632, "structure_is_from": "the Materials Project"}, {"formula": "ReCl6", "space_group": "R-3", "share_of_atoms": 0.292, "formation_energy_eV_per_atom": -0.808, "structure_is_from": "the Materials Project"}], "energy_above_that_mixture_meV_per_atom": 7}, "notes_on_the_results": {"notes": ["DFT reaches this structure both by itself and after a learned potential has taken the relaxation's first steps. No distortion of lower symmetry was looked for, except any that an order of spins or orbitals brings, so the crystal may be unstable against one.", "The crystal's relaxation moved far from the starting structure.", "The crystal's strongest bonds, judged by their lengths, formed layers before its relaxation, and now form a three-dimensional network. A bond that joins them, Cs–Cl, has shortened from 4.93 to 3.55 Å.", "Spin–orbit coupling changes the gap by at most a third, and on average narrows the direct gaps by under a third of the least one, so the bands are taken not to be inverted by it."], "on_the_method": {"known_error": "On compounds with a large volume per atom in our tests, it missed measured formation enthalpies by 0.06 eV per atom and volumes by 1.7% on average. Its competing phases and elements may have used any of our builds. Put on one zero, their energies agreed within 0.13 meV per atom in nine of ten, but about one magnetic run in fifty ended in another state."}}, "run_times": {"relaxation_and_ground_state": ["The learned potential PET-MAD, first guess at the structure, which DFT may not use (12 atoms): 22 s on 4 vCPUs (AMD EPYC).", "r²SCAN+rVV10 single point, 29 runs: from 4 s (12 atoms, 80 k-points, spin-polarised, light settings) to 30 s (24 atoms, 40 k-points, spin-polarised, light settings) on 16 vCPUs, summing to 6.3 min.", "r²SCAN+rVV10 relaxation, 3 runs (12 atoms, spin-polarised): from 7 s (45 k-points, 2 steps) to 40 s (48 k-points, 14 steps) on 16 vCPUs, summing to 67 s.", "r²SCAN+rVV10 single point with band energies, 4 runs (24 atoms, spin-polarised): from 13 s (24 k-points, bands at 14 k-points) to 87 s (72 k-points, bands at 156 k-points) on 16 vCPUs (Intel Xeon), summing to 3.1 min.", "r²SCAN+rVV10+SOC single point with band energies, 2 runs (24 atoms, 24 k-points): 30 s (bands at 14 k-points) and 70 s (with a search for the band edges over many further k-points) on 16 vCPUs.", "Together these used 3.3 vCPU-hours."]}}